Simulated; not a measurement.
{"formula": "Zn2TeSe", "space_group": "R3m", "property": "band gap", "method": {"name": "HSE06, without phonons or spin–orbit coupling, but for the values that name the coupling", "program": "dft", "known_error": "In our tests on 150 semiconductors to which it gave 1 to 4 eV, HSE06 missed the measured gap by 0.3 eV on average, and was up to about 1 eV too narrow in ionic ones."}, "notes": ["The change that spin–orbit coupling makes to the gap is from HSE06 made self-consistent with it.", "In our tests on 16 gaps under 4 eV, HSE06 with the coupling was 0.2 eV narrower than measured on average, and it can be 1 eV narrower in an ionic crystal."], "caution": "The crystal's structure or ground state is in some doubt; see the notes after the results.", "values": {"band_gap_eV": 1.55, "gap_type": "direct", "valence_top_at": "Γ", "conduction_bottom_at": "Γ", "least_direct_gap_eV": 1.55, "band_gap_with_spin_orbit_eV": 1.26, "least_direct_gap_with_spin_orbit_eV": 1.26}, "measured": ["Measured on ZnSe0.5Te0.5 (alloy, F-43m): band gap 2.3 eV.", "Measured on ZnSe0.5Te0.5 (alloy, F-43m): band gap 2.12 eV."], "structure": {"cell": {"a": 4.151, "c": 20.311}, "sites": [["Zn", "3a", 0, 0, 0], ["Zn", "3a", 0, 0, 0.4894], ["Te", "3a", 0, 0, 0.6189], ["Se", "3a", 0, 0, 0.1201]], "relaxed_in": "r²SCAN+rVV10", "starting_structure": "a calculated one from the Materials Project"}, "ground_state": {"method": "r²SCAN+rVV10", "program": "dft", "energy_above_hull_meV_per_atom": 31, "band_gap_eV": 1.03, "band_gap_with_spin_orbit_eV": 0.77, "magnetic_order": "none"}, "notes_on_the_results": {"notes": ["The remaining notes are on the crystal's structure and ground state.", "Another structure of this formula, one from Alexandria in space group I-42d, lies 17 meV per atom below the crystal."]}, "run_times": {"this_property": ["HSE06 single point, 2 runs (4 atoms): 8 s (196 k-points) and 9 s (32 k-points) on 16 vCPUs (AMD EPYC).", "HSE06+SOC single point (4 atoms, 32 k-points): 21 s on 16 vCPUs (AMD EPYC).", "Together these used 10 vCPU-minutes."]}}